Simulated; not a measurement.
{"formula": "Y3Cu2Ag", "space_group": "P4/mmm", "property": "plasma frequency and Fermi velocity", "method": {"name": "r²SCAN", "program": "The DFT code and BoltzTraP2 26.3.1", "known_error": "In our tests on 28 metals, its plasma frequencies missed the measured ones by 13% in the median and were mostly too high, most of all in the magnets Fe and FeSn, at 1.7 and 2.6 times the measured."}, "notes": ["BoltzTraP2 interpolated the bands from 371 irreducible k-points. The sums over the Fermi surface are at 300 K, without spin–orbit coupling. The plasma frequency is Drude's, unscreened. All electrons are taken to have one mean free path λ, which isn't calculated. Correlations that make electrons heavier are left out."], "structure": {"cell": {"a": 3.507, "c": 10.621}, "sites": [["Y", "1a", 0, 0, 0], ["Y", "2g", 0, 0, 0.3218], ["Cu", "2h", 0.5, 0.5, 0.162], ["Ag", "1d", 0.5, 0.5, 0.5]], "relaxed_in": "r²SCAN", "starting_structure": "a calculated one from the Alexandria database"}, "values": {"plasma_frequency_eV": 4.85, "rms_fermi_velocity_1e5_m_per_s": 5.94, "resistivity_times_mean_free_path_1e-16_ohm_m2": 12.7, "lowest_plasma_frequency_eV": 4.63, "highest_plasma_frequency_eV": 4.96, "resistivity_times_mean_free_path_along_best_axis_1e-16_ohm_m2": 11.8, "resistivity_times_mean_free_path_along_worst_axis_1e-16_ohm_m2": 14.8}, "ground_state": {"method": "r²SCAN", "program": "dft", "energy_above_hull_meV_per_atom": 17, "magnetic_order": "none"}, "notes_on_the_results": {"notes": ["The plasma frequency is 4.96 eV in the ab plane and 4.63 along c, with a root mean square of 4.85. On their own k-mesh, these sums have 0.56 states per eV and atom at the Fermi level.", "The resistivity times λ is 11.8 × 10⁻¹⁶ Ω m² in the ab plane and 14.8 along c, with a harmonic mean of 12.7."]}, "run_times": {"this_property": ["r²SCAN single point with band energies, 2 runs (6 atoms, 324 k-points): 14 s (bands at 72 k-points) and 14 s (bands at 164 k-points) on 4 vCPUs (AMD EPYC).", "r²SCAN single point with band energies, 3 runs (6 atoms, 324 k-points): from 7 s (bands at 371 k-points) to 8 s (bands at 320 k-points) on 16 vCPUs (AMD EPYC), summing to 23 s.", "BoltzTraP2, band interpolation and Boltzmann transport, 3 runs (6 atoms, 6 bands): from 6 s (72 irreducible k-points) to 9 s (371 irreducible k-points) on 4 vCPUs (AMD EPYC), summing to 21 s.", "Together these used 9.4 vCPU-minutes."]}}